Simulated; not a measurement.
{"film": "amorphous ZnSnO₃", "guest": "K", "method": "Plane-wave PAW DFT in our DFT code, at Γ, in fixed periodic cells with one added atom of the guest. Many starts were proposed by a learned potential, and r²SCAN found every structure here, with a cutoff of 330 eV, coarse grids and a held total spin. Energies are single points at those structures, with a free spin and the program's search for lower electronic states, in r²SCAN, r²SCAN+rVV10 and PBEsol at 570 eV, and in HSE06 and DD-PBE0 at 510 eV. (The cutoffs are smooth, and the program's warnings quote their upper ends, 10% higher.) Another method may prefer another site, spin or path than r²SCAN's. DD-PBE0 is PBE0 with 1/ε∞ of exact exchange, here 0.24. A full shell with a wide gap was tested for a magnetic state only in r²SCAN. There is no spin–orbit coupling, and no thermal or zero-point term. A cell's highest filled and lowest empty Kohn–Sham levels are given where they lie at the guest, shifted for its images, which can put them outside the gap.", "cells": "The film is modelled by 6 periodic cells, with no surface, which were chosen from 8 for a low energy and a wide gap. First the learned potential PET-MAD-S 1.6 quenched them from the melt at a median rate of about 60 K/ps, with springs to keep hot anions from pairing. r²SCAN, in an earlier build of our DFT code, then aged each by keeping whichever of over 100 local disturbances lowered it, and r²SCAN+rVV10 relaxed it to zero stress. This record uses 2 of them.", "check_against_measurements": "We found no measured energy of solution or charge level to check these against. Ten ions' bonds in silica, two silicate glasses and As₂Se₃ were a mean of 3.7% from those in X-ray absorption, and mostly too long, which missed our mark of 3%. The measured ions have compensating charges nearby, which these lack, and six are in a glass of another composition.", "known_errors": "Cells scatter by a median 0.14 eV, and in 10 trials another seed's first search moved the stablest energy by a mean of 0.15 eV (each about 6% of a typical one), and at worst by 0.65 eV. In cells four times as large, 9 energies at charge +1 moved by a mean of 0.02 eV (about 1%), 16 at +2 by 0.10 eV (2%), and 10 at higher charges by 0.25 eV (5%), and at worst by 0.53 eV. About a tenth of charged sites have a potential that is centred away from the guest, and can be further off. VASP's r²SCAN, at the same structures, differed from 21 energies of solution by a mean of 0.04 eV (1.5%). A search twice as hard found a site over 0.1 eV lower for 16 of 81 charges, and ended that much higher for 3. Real films have rarer and deeper sites, and other defects, than a few small cells do, and their density may differ.", "film_alone": {"atoms_in_a_cell": {"O": 63, "Sn": 21, "Zn": 21}, "density_g_per_cm3": 6.42, "r²SCAN_permittivity_at_Γ_as_a_median_of_three_cells": {"static": 15.03, "optical": 4.12}, "gap_at_Γ_eV": {"r²SCAN": 1.27, "r²SCAN+rVV10": 1.23, "PBEsol": 0.72, "HSE06": 2.41, "DD-PBE0": 3.04}}, "definitions": "An energy of solution is that of moving one atom from its own crystal (bcc K, relaxed in each semilocal method on a dense mesh), or from the vacuum, to the lowest site found in a cell. Any electrons go to or from the middle of that method's gap. A real contact sets another Fermi level, and each eV higher adds the charge × 1 eV, so a negative energy needn't mean that the metal dissolves. A charge is the whole cell's, and needn't be the guest's oxidation state. Its images are corrected by Kumagai and Oba's scheme. Charges from 0 to +1 were tried. A learned potential relaxed over 100 starts in a cell, in its voids and its bonds, and at each charge r²SCAN relaxed the lowest few and some others. The guest replaces no atom, so a slow reaction with the film could end lower. A charge has values only if r²SCAN leaves no loose electron, hole or spin in the film in at least half of the cells, though the film's own bonds may take up or give a pair of electrons. A level under 0 or over the gap lies in a band. Two of the film's atoms count as bonded up to 0.33 Å over their covalent radii's sum, unless both are Si, Ge, B or P and they share two or more N, O or C neighbours. A bond is listed as broken or made only if their distance also changes by over 0.5 Å, and a metal's contacts with metals, Si or Ge aren't listed.", "stablest_charge_at_mid-gap": {"r²SCAN": "+1", "r²SCAN+rVV10": "+1", "PBEsol": "+1", "HSE06": "+1", "DD-PBE0": "+1"}, "its_mean_energy_of_solution_eV": {"from_its_crystal": {"r²SCAN+rVV10": -2.38, "PBEsol": -2.17}, "from_the_free_atom": {"r²SCAN": -2.94, "r²SCAN+rVV10": -3.3, "PBEsol": -3.1, "HSE06": -2.91, "DD-PBE0": -2.94}}, "references'_moments_μB": {"the_free_atom": 1.0}, "methods_agree_on": {"the_sign_from_its_crystal": true, "the_sign_from_the_free_atom": true}, "by_charge": {"+1": {"mean_from_its_crystal_eV": {"r²SCAN+rVV10": -2.38, "PBEsol": -2.17}, "mean_from_the_free_atom_eV": {"r²SCAN": -2.94, "r²SCAN+rVV10": -3.3, "PBEsol": -3.1, "HSE06": -2.91, "DD-PBE0": -2.94}, "r²SCAN_lowest_sites": {"cell 1": {"charge_correction_in_that_eV": 0.04, "film's_bonds_changed": {"broken": {"Zn–O": 7}, "made": {"Zn–O": 8}}, "neighbours_Å": "O 2.45, O 2.52, O 2.57, O 2.58, O 2.68, O 2.70, O 2.75, O 2.94", "guest's_Bader_charge_e": 0.82, "cell's_moment_μB": 0, "atoms_within_3.6_Å_of_the_guest_xyz": "O -1.01 1.80 -1.32; O 2.27 -0.11 1.08; O -0.53 -0.92 2.33; O -1.56 -2.05 -0.21; O 1.33 -2.06 -1.08; O -0.74 1.88 1.78; O 1.98 1.08 -1.57; O -0.73 -0.84 -2.72; Zn 0.61 2.16 -2.27; Sn -0.48 -2.67 -1.76; Sn -2.17 0.51 -2.35; Sn 1.47 -0.91 2.75; Zn 2.39 -0.71 -2.16; Sn -1.77 0.53 2.90; Sn 3.09 1.57 0.01; O 1.82 2.85 1.01"}, "cell 2": {"from_its_crystal_eV": -2.65, "charge_correction_in_that_eV": 0.14, "film's_bonds_changed": "none", "neighbours_Å": "O 2.48, O 2.61, O 2.62, O 2.64, O 2.66, O 2.69, O 2.69, O 2.83, Zn 2.88, O 2.94", "guest's_Bader_charge_e": 0.8, "cell's_moment_μB": 0, "atoms_within_3.6_Å_of_the_guest_xyz": "O -0.08 2.48 -0.09; O 1.02 -1.66 1.73; O 2.48 0.74 -0.40; O -2.12 -0.57 1.47; O -1.26 -2.33 -0.31; O -2.24 0.48 -1.41; O 0.91 1.17 2.25; O 0.83 1.08 -2.48; Zn -0.83 -2.19 1.67; O 1.83 -1.95 -1.23; Sn 1.80 2.37 0.86; Zn -0.01 -2.52 -1.82; Sn -2.92 -1.16 -0.35; Zn -1.01 0.29 -3.01; Sn 2.37 -0.21 -2.24; O 0.25 -1.18 -3.25; Sn 0.52 2.96 -1.96"}}}}, "charges_with_no_value": {"0": "In r²SCAN an electron lies in the film, away from the guest, in most or all of the cells."}, "run_times": ["the guest's starting places, by geometry alone, 2 runs: 9 s each on 4 vCPUs (Intel Xeon).", "relaxations with a learned potential, and not DFT, 8 runs (106 atoms): 7 to 25 s each on one shared H100.", "relaxations at each charge, in r²SCAN at the searches' cutoff, in our DFT code, 2 runs (106 atoms): 554 to 937 s each on 8 vCPUs (AMD EPYC 9755).", "single points in r²SCAN, then r²SCAN+rVV10, then PBEsol, with the search for lower states, in our DFT code, 4 runs (105 to 106 atoms): 116 to 212 s each on 8 vCPUs (AMD EPYC, AMD EPYC 9755, Intel Xeon).", "single points in HSE06, then DD-PBE0, with the search for lower states, in our DFT code, 2 runs (105 atoms): 32 to 37 s each on one H200.", "relaxations at each charge, in r²SCAN at the searches' cutoff, in our DFT code: 6 s on 4 vCPUs (Intel Xeon).", "single points in HSE06, then DD-PBE0, with the search for lower states, in our DFT code, 2 runs (106 atoms): 31 to 36 s each on one H100.", "relaxations of the film with the guest taken out, in r²SCAN at the searches' cutoff, in our DFT code, 2 runs (105 atoms): 59 to 355 s each on 4 vCPUs (AMD EPYC 9755, Intel Xeon).", "single points in r²SCAN, with the search for lower states, in our DFT code (105 atoms): 62 s on 8 vCPUs (AMD EPYC).", "the free atom in r²SCAN, in our DFT code (1 atoms): 40 s on 8 vCPUs (AMD EPYC).", "the free atom in r²SCAN+rVV10, in our DFT code (1 atoms): 37 s on 8 vCPUs (AMD EPYC).", "the free atom in PBEsol, in our DFT code (1 atoms): 19 s on 8 vCPUs (AMD EPYC).", "the free atom in HSE06, in our DFT code (1 atoms): 25 s on 8 vCPUs (AMD EPYC).", "the free atom in DD-PBE0, in our DFT code (1 atoms): 29 s on 8 vCPUs (AMD EPYC).", "the guest's own crystal, relaxed in r²SCAN, in our DFT code (1 atoms): 12 s on 8 vCPUs (AMD EPYC).", "the guest's own crystal, relaxed in r²SCAN+rVV10, in our DFT code (1 atoms): 15 s on 8 vCPUs (AMD EPYC).", "the guest's own crystal, relaxed in PBEsol, in our DFT code (1 atoms): 11 s on 8 vCPUs (AMD EPYC)."]}